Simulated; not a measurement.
{"formula": "TlAgBe2F6", "space_group": "C2/c", "property": "refractive index and optical absorption", "method": {"name": "r²SCAN by independent particles, moved to HSE06's gap, without excitons, local fields, phonons or spin–orbit coupling", "program": "dft", "known_error": "In our tests on 54 crystals with direct gaps over 1.2 eV, it missed the refractive index measured below the gap by 3% on average, while Abbe numbers were about a quarter too high, and absorption near the edge was often only half the measured."}, "notes": ["If p, d or f levels of Tl form a band edge, spin–orbit coupling mixes them, which can brighten a weak or forbidden transition, though not one that parity forbids, and can shrink the spread between polarisations.", "The onsets rest on HSE06's gap, which is too narrow in such halides, and leave out excitons, which lower a real edge and so take back part of that error. In our tests on five, that gap lay from 1.5 eV under the measured edge of absorption to 0.3 above it.", "In our tests on five halides of Tl or Pb, HSE06's gap with the coupling was 0.4 to 1.0 eV narrower than the measured one.", "Coordinates of k are in the reciprocal axes of the conventional cell.", "The remaining notes are on the crystal's structure and ground state.", "r²SCAN puts Cu's and Ag's filled d levels too high, so such a compound's gap is typically 1 to 2 eV too narrow, and can close.", "With spin–orbit coupling a gap in r²SCAN is usually too narrow, so it needn't be nearer the real one than the gap without."], "caution": "Some of these results are doubtful; see the notes after them.", "structure": {"cell": {"a": 10.432, "b": 11.461, "c": 4.733, "beta": 93.05}, "sites": [["Tl", "4e", 0, 0.1206, 0.25], ["Ag", "4e", 0, 0.6898, 0.25], ["Be", "8f", 0.2137, 0.4262, 0.2456], ["F", "8f", 0.1282, 0.3258, 0.1457], ["F", "8f", 0.1438, 0.0993, 0.7619], ["F", "8f", 0.1791, 0.4609, 0.5586]], "relaxed_in": "r²SCAN", "starting_structure": "a calculated one from the Alexandria database"}, "values": {"refractive_index_at_long_wavelengths": 1.6, "electronic_permittivity": 2.56, "refractive_index_at_589_nm": 1.62, "refractive_index_at_589_nm_by_polarisation": {"along a": 1.57, "along b": 1.63, "along c": 1.65}, "birefringence_at_long_wavelengths": 0.066, "birefringence_at_589_nm": 0.075, "abbe_number": 41, "onset_of_direct_absorption_at_1_per_μm_eV": 5.65, "onset_above_band_gap_eV": 0.41, "onset_of_direct_absorption_at_10_per_μm_eV": 5.83, "direct_absorption_at_589_nm_per_μm": 0, "efficiency_of_an_ideal_solar_cell_0.5_μm_thick_by_direct_absorption_percent": 0.0}, "ground_state": {"method": "r²SCAN", "program": "dft", "energy_above_hull_meV_per_atom": 24, "magnetic_order": "none"}, "notes_on_the_results": {"notes": ["Every transition is moved up by 1.29 eV, which makes the least direct gap 5.39 eV, as in HSE06. The band gap in HSE06 is 5.24 eV, and without phonons nothing is absorbed between the two.", "The transition across r²SCAN's least direct gap, at a point near k = (0.5, 0, 0), is weak: its Kane energy 2|p|²/m is 0.02 eV, as a mean over polarisations. That is summed over the 2 transitions within about 0.03 eV of the lowest. The first transition at that point whose mean Kane energy is 1 eV or more lies 2.82 eV higher.", "Some polarisation reaches 1 per μm at 5.64 eV, and at 5.72 eV all of them do, a spread of 0.08 eV. The first polarisation lies along b and the last at 10° from a, 90° apart.", "Up to 12 eV, the mean ε₂, smoothed by 0.1 eV, has peaks of 2.2 at 6.0 eV and 3.1 at 8.4 eV.", "Spin–orbit coupling, which is left out, narrows the least direct gap by 0.18 eV, and may move the onsets by as much."]}, "run_times": {"this_property": ["HSE06 single point with band energies (20 atoms, 24 k-points, bands at 6 k-points): 30 s on 16 vCPUs (Intel Xeon).", "r²SCAN single point with independent-particle optics (20 atoms, 64 k-points, 139 bands, k·p interpolation between the k-points): 2.9 min on 4 vCPUs (Intel Xeon).", "r²SCAN single point with independent-particle optics (20 atoms, 64 k-points, 1 k-point for the optics, 35 empty bands): 44 s on 4 vCPUs (Intel Xeon).", "Together these used 23 vCPU-minutes."]}}